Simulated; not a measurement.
{"formula": "C10H8F3LiN4O", "space_group": "P-1", "property": "band gap", "method": {"name": "HSE06, without phonons or spin–orbit coupling, but for the values that name the coupling", "program": "dft"}, "notes": ["HSE06's band edges were sought on its k-mesh, at points where the ground state's bands lie at or near their edges, and where its own levels pointed to a narrower gap. So a place that symmetry doesn't fix is usually taken from those bands, and is only rough.", "Coordinates of k are in the reciprocal axes of the conventional cell."], "structure": {"cell": {"a": 7.833, "b": 8.557, "c": 8.535, "alpha": 73.66, "beta": 86.89, "gamma": 88.79}, "sites": [["Li", "2i", 0.2482, 0.2399, 0.3362], ["C", "2i", 0.0678, 0.2692, 0.8758], ["C", "2i", 0.1114, 0.8282, 0.4721], ["C", "2i", 0.1565, 0.1736, 0.0284], ["C", "2i", 0.1489, 0.4403, 0.8331], ["C", "2i", 0.2747, 0.861, 0.3947], ["C", "2i", 0.2663, 0.4304, 0.9735], ["C", "2i", 0.3585, 0.587, 0.3575], ["C", "2i", 0.3878, 0.7514, 0.3459], ["C", "2i", 0.3772, 0.8835, 0.7919], ["C", "2i", 0.5011, 0.9818, 0.2853], ["O", "2i", 0.206, 0.2945, 0.1049], ["N", "2i", 0.0227, 0.2018, 0.4644], ["N", "2i", 0.3295, 0.4531, 0.3652], ["N", "2i", 0.3499, 0.0095, 0.355], ["N", "2i", 0.4674, 0.1692, 0.7235], ["H", "2i", 0.0699, 0.7245, 0.0981], ["H", "2i", 0.075, 0.0862, 0.1168], ["H", "2i", 0.0514, 0.5346, 0.8262], ["H", "2i", 0.0898, 0.2126, 0.7771], ["H", "2i", 0.222, 0.4683, 0.7163], ["H", "2i", 0.2715, 0.1125, -0.004], ["H", "2i", 0.2612, 0.5369, 0.0197], ["H", "2i", 0.3992, 0.4074, 0.9389], ["F", "2i", 0.2143, 0.9265, 0.7599], ["F", "2i", 0.3841, 0.8364, 0.9568], ["F", "2i", 0.4133, 0.7507, 0.7412]], "relaxed_in": "r²SCAN+rVV10", "starting_structure": "a measured one from the Crystallography Open Database"}, "values": {"band_gap_eV": 4.52, "gap_type": "indirect, but nearly direct", "valence_top_at": "zone-boundary point k = (0, 0.5, 0.5)", "conduction_bottom_at": "zone-boundary point k = (0.5, 0.5, 0)", "least_direct_gap_eV": 4.54, "least_direct_gap_at": "near k = (−0.18, 0.59, 0.34)", "band_gap_with_spin_orbit_eV": 4.52}, "ground_state": {"method": "r²SCAN+rVV10", "program": "dft", "energy_above_hull_meV_per_atom": 360, "band_gap_eV": 3.66, "magnetic_order": "none"}, "notes_on_the_results": {"notes": ["Spin–orbit coupling doesn't change the gap in r²SCAN on this structure, and so is taken not to change HSE06's."], "on_the_method": {"known_error": "In our tests on crystals other than halides to which it gave 4 to 6 eV, HSE06 missed 14 measured band gaps by 0.4 eV on average, nearly always too narrow, and 28 edges of absorption by as much, either way."}}, "run_times": {"this_property": ["HSE06 single point with band energies (54 atoms, 12 k-points, bands at 7 k-points): 53 s on 16 vCPUs (AMD EPYC).", "r²SCAN single point, 2 runs (54 atoms): 10 s (3×3×3 k-mesh) and 21 s (80 k-points) on 16 vCPUs (AMD EPYC).", "r²SCAN single point with band energies, 2 runs (54 atoms, 3×3×3 k-mesh): 19 s (bands at 45 k-points) and 21 s (bands at 77 k-points) on 16 vCPUs (AMD EPYC).", "r²SCAN+SOC single point with band energies (54 atoms, 3×3×3 k-mesh, with a search for the band edges over many further k-points): 24 s on 16 vCPUs (AMD EPYC).", "Together these used 39 vCPU-minutes.", "Of these, the runs added for a study of the band edges with spin–orbit coupling (methods run: r²SCAN, r²SCAN+SOC) used 25 vCPU-minutes.", "A calculation may also rest on runs that weren't added for it."]}}